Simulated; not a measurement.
{"formula": "Nb4MoSb4", "space_group": "I4/m", "property": "orbital make-up of the electronic states", "method": {"name": "r²SCAN, with Löwdin's projections of the states", "program": "our DFT code", "known_error": "In our tests on 61 crystals, our DFT code and VASP agreed within 0.05 eV on a centre and 1 point on a share nine times in ten, but another choice of orbitals often changes a share by 10 to 60% of itself, and typically moves a centre by 0.1 eV, or by 0.3 for an early metal's d and 0.7 for a metal's p."}, "notes": ["Our DFT code projects the states on free atoms' orbitals, made orthogonal by Löwdin's method, and our own script averages over energy, so counts and shares are approximate.", "A shell's centre is the mean energy of the middle 80% of its filled states, over all its element's atoms, and its marks are the means around their 10% and 90% points. Its count includes its share of the bonds, so a formally empty shell has one too.", "Energies are from the Fermi level, and states are counted down to −17 eV. A shell may have gaps between its marks, so its centre is a mean and needn't be a level. Weight in a distant band can pull a mark far out, and the centre too.", "Densities of states are of both spins, and are converged to about 5%, except beside narrow peaks and in dips. Those at the Fermi level are averaged over about 0.1 eV, so beside a steep edge they take in its tail.", "The rest of the states lies in shells that aren't named, such as most elements' outer s, or in no orbital, as between the atoms. Most metals' empty p shells aren't projected on, so their neighbours' counts and shares take in part of that weight.", "These states are calculated without spin–orbit coupling, which would split Sb 5p."], "structure": {"cell": {"a": 10.282, "c": 3.618}, "sites": [["Nb", "8h", 0.3155, 0.3795, 0], ["Mo", "2a", 0, 0, 0], ["Sb", "8h", 0.057, 0.2909, 0]], "relaxed_in": "r²SCAN", "starting_structure": "a calculated one, made by putting other elements into a structure from the Materials Project or the Crystallography Open Database and relaxing it with the learned potential PET-OMat"}, "values": {"filled_shells": {"Nb 4d": {"electrons_per_atom": 4.4, "centre_eV": -2.32, "lower_mark_eV": -5.8, "upper_mark_eV": -0.6}, "Mo 4d": {"electrons_per_atom": 5.2, "centre_eV": -2.4, "lower_mark_eV": -4.3, "upper_mark_eV": -1.2}, "Sb 5s": {"electrons_per_atom": 1.5, "centre_eV": -9.77, "lower_mark_eV": -11.0, "upper_mark_eV": -5.2}, "Sb 5p": {"electrons_per_atom": 3.3, "centre_eV": -3.37, "lower_mark_eV": -5.4, "upper_mark_eV": -1.4}}, "states_at_the_fermi_level_per_eV_per_atom": 0.43, "mean_states_per_eV_per_atom_in_ranges_from_the_fermi_level": {"−1.5 to 0 eV": 0.62, "−0.3 to 0 eV": 0.48, "0 to 0.3 eV": 0.36, "0 to 1.5 eV": 0.69}, "shares_at_the_fermi_level_percent": {"Nb 4d": 76, "Sb 5p": 11, "Mo 4d": 8, "Sb 5s": 1, "the rest": 4}, "states_at_the_fermi_level_per_eV_per_atom_of_its_element": {"Nb 4d": 0.73, "Mo 4d": 0.3, "Sb 5s": 0.012, "Sb 5p": 0.11}}, "ground_state": {"method": "r²SCAN", "program": "our DFT code", "energy_above_hull_meV_per_atom": 11, "magnetic_order": "none"}, "notes_on_the_results": {"notes": ["Within 1.5 eV of the Fermi level the density of states, per eV and atom and averaged over about 0.1 eV, is highest (1.16) at +1.25 eV. Within 1.5 eV of the Fermi level it is lowest (0.33) at −0.35 eV."]}, "run_times": {"this_property": ["Our DFT code, r²SCAN single point with density of states (9 atoms, 10×10×10 k-mesh, 19×19×19 k-mesh for the density of states): 73 s on 16 vCPUs (AMD EPYC)."]}}